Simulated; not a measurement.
{"material": "Hf0.5Zr0.5O2 with Ga on 3.12% of the cation sites, Sc on 3.12% of the cation sites and compensating vacancies on 1.56% of the O sites, stress-free", "series": ["Hf0.5Zr0.5O2 with 1 X on cation sites, 1 Sc on cation sites and 1 anion vacancy, in a cell of 32 formula units, stress-free: the element X changes", "Fluorite oxides with 1 Ga on cation sites, 1 Sc on cation sites and 1 anion vacancy, in a cell of 32 formula units, stress-free: the host changes", "Hf0.5Zr0.5O2 with n Ga on cation sites, n Sc on cation sites and n anion vacancies, in a cell of 32 formula units, stress-free: the number n changes"], "method": "Plane-wave PAW DFT in our DFT code, with static nuclei, in a neutral periodic cell of 32 formula units, Hf15Zr15GaScO63. Structures were searched with the learned potential PET-MAD, which also proposed the steps, and relaxed on r²SCAN+rVV10's forces at the k-point (¼, ¼, ¼). Values in r²SCAN, PBEsol and LDA are each relaxed again in that functional, on its own lattice, and HSE06's are single points on the r²SCAN+rVV10 structures. Energies, gaps and charges are taken on four k-points that include Γ, after a search for lower electronic states, which also tries spin in the main method, and in the others if the gap is narrow. A gap is between the last filled and the first empty level there, a defect's included. The smooth cutoff is centred at 570 eV, or 510 eV in HSE06. The cell's edges are free and its angles held. The polar phase's long axis is a, its polar and spacer layers alternate along b, and its polar axis is c. Space groups are those of the pure oxides. The starting state was tested for a plateau by relaxing its atoms further, towards 0.001 eV/Å, and then its cell if they moved, and any fall of over 0.5 meV per formula unit was kept. The reversed states and any minimum on a route weren't tested so. The cations are in one fixed quasi-random arrangement. Coordinations are Hoppe's effective ones, with their weighted bond lengths. The dopants' and vacancies' sites aren't searched again in the reversed state, so it can differ in energy. Uniform reversal is a climbing elastic band on which the rows of anions along c are held in step, as is the ions' net shift along a and b. The atoms are otherwise free. A barrier is its top over the starting state. That top wasn't tested for a second unstable direction, so a lower way may lie beside it. The polarisation is half the charge that a reversal moves along c, by Berry phases. Those phases, and the images' and the reversed state's energies, are at (¼, ¼, ¼). The steepest slope is the field along c at which the band's own path would run downhill throughout. Nothing is relaxed in a field, so it only estimates the intrinsic coercive field. Real films switch by nuclei and moving walls, at lower fields. The free path holds no atoms, and its barrier depends on the cell's size. It was searched with PET-MAD, on which its way between the saddles rests. The other methods have only the saddle that is highest in the main one.", "known_errors": ["The checks against measurements give mean differences, for r²SCAN+rVV10 unless another method is named. Our marks were set beforehand. A value's is in brackets, and changes between compositions or stresses have to be within 50% of their size, with 80% going the right way.", "The polarisation by the tetragonal route, against spontaneous ones inferred from Y-doped HfO2 films: 12% off on 3 values (mark 20%). This met our marks.", "That polarisation, against √3 times the remanent one of (111) HfO2 films with Ce, Y or Zr: 2.1 times as large on 5 values (mark 20%); the changes are 46% off; 2 of 2 go the right way. This missed our marks. A remanent value counts only the part of a film that is polar and switches.", "The steepest slope of a uniform reversal's energy against its polarisation, on the route where it's least, against the coercive fields along c of (111) HfO2 films with Ce, Y or Zr: 7.7 times as large on 5 values (mark 50%). This missed our marks. Films switch by nuclei and moving walls.", "Barriers have no measured values. Other dopants weren't checked, nor the effects of vacancies or strain.", "VASP's r²SCAN+rVV10 differs by 4% on 22 barriers (of 74 meV per formula unit on average).", "In undoped crystals, on 24 barriers (of 106 meV per formula unit on average), the differences from the RPA are 5% for r²SCAN+rVV10, 7% for r²SCAN, 5% for PBEsol, 9% for LDA and 12% for HSE06.", "The free path is searched twice, the second time harder, and the lower sound one is kept. ", "Our DFT code warns that the Berry phases' mesh is coarse, but 2×2×4 k-points changed 15 polarisations by 0.3% at most.", "Another quasi-random arrangement of the dopants changed 48 uniform barriers by 11% on average, and 37 meV per formula unit at most."], "doubts": ["Some of these results are doubtful; see the notes after them."], "starting_state": {"r²SCAN+rVV10": {"a_b_c_A": [5.238, 5.033, 5.066], "volume_per_cation_site_A3": 33.39, "by_element": {"Ga": {"coordination": 4.4, "bond_A": 1.935, "bader_charge_e": 1.99}, "Hf": {"coordination": 6.7, "bond_A": 2.132, "bader_charge_e": 2.73}, "Zr": {"coordination": 6.6, "bond_A": 2.138, "bader_charge_e": 2.69}, "Sc": {"coordination": 6.5, "bond_A": 2.143, "bader_charge_e": 2.13}, "O": {"coordination": 3.4, "bond_A": 2.128, "bader_charge_e": -1.35}}, "mean_anion_shifts_from_fluorite_A": {"tetragonal_along_a": 0.343, "polar_along_c": 0.264, "antipolar_along_c": 0.259}}, "gap_eV": {"r²SCAN+rVV10": 3.95, "HSE06": 5.06}}, "uniform_reversal": {"by the tetragonal structure": {"motion": "The threefold oxygens go back through their fluorite sites, and the same layers end polar.", "barrier_meV_per_formula_unit": {"r²SCAN+rVV10": 51.5, "r²SCAN": 51.8, "PBEsol": 49.3, "LDA": 50.2, "HSE06": 47.6}, "polarisation_uC_per_cm2": {"r²SCAN+rVV10": 48.1, "r²SCAN": 46.2, "PBEsol": 48.9, "LDA": 50.9}, "steepest_slope_as_a_field_there_and_back_MV_per_cm": {"r²SCAN+rVV10": [10.8, 6.8], "r²SCAN": [11.8, 7.7], "PBEsol": [10.5, 6.8], "LDA": [9.9, 6.6]}, "reversed_state's_energy_meV_per_formula_unit": {"r²SCAN+rVV10": 31.4, "r²SCAN": 30.3, "PBEsol": 29.3, "LDA": 32.1}, "r²SCAN+rVV10": {"tetragonal_minimum": "yes", "anions'_mean_travel_against_the_cations_A": 0.519, "effective_charge_of_an_anion_over_that_travel_e": -1.96, "images": {"charge_switched_uC_per_cm2": [0.0, 6.1, 12.5, 19.4, 27.8, 35.4, 45.5, 57.0, 66.5, 74.1, 82.8, 89.8, 96.3], "energy_meV_per_formula_unit": [0.0, 5.6, 19.1, 33.1, 39.2, 35.5, 30.6, 37.5, 47.9, 51.6, 45.9, 36.1, 31.4], "largest_force_left_eV_per_A": 0.04}}, "top": {"r²SCAN+rVV10": {"a_b_c_A": [5.223, 5.063, 5.07], "volume_per_cation_site_A3": 33.52, "by_element": {"Ga": {"coordination": 4.1, "bond_A": 1.915, "bader_charge_e": 1.99}, "Hf": {"coordination": 6.4, "bond_A": 2.122, "bader_charge_e": 2.73}, "Zr": {"coordination": 6.3, "bond_A": 2.129, "bader_charge_e": 2.69}, "Sc": {"coordination": 5.9, "bond_A": 2.122, "bader_charge_e": 2.13}, "O": {"coordination": 3.2, "bond_A": 2.12, "bader_charge_e": -1.36}}, "mean_anion_shifts_from_fluorite_A": {"tetragonal_along_a": 0.308, "polar_along_c": -0.128, "antipolar_along_c": -0.112}}, "gap_eV": {"r²SCAN+rVV10": 4.09, "HSE06": 5.22}}}, "with the layers changing roles": {"motion": "The spacer layers turn polar as the polar ones turn into spacers. Halfway is the Pbcn structure, or the tetragonal one where the antipolar shift vanishes.", "barrier_meV_per_formula_unit": {"r²SCAN+rVV10": 101.4, "r²SCAN": 75.0, "PBEsol": 99.1, "HSE06": 62.5}, "HSE06_along_the_band": {"about": "The r²SCAN+rVV10 top is image 6, where the start is 0. HSE06 was run on each inner image whose r²SCAN+rVV10 energy over the start is positive and exceeds 80% of HSE06's at that top, and its highest counts as its top. Its own path wasn't relaxed.", "energy_by_image_meV_per_formula_unit": {"2": 31.6, "3": 52.3, "4": 55.9, "5": 45.8, "6": 39.0, "7": 47.5, "8": 50.0, "9": 62.5, "10": 48.3, "11": 24.5}}, "another_way": "In r²SCAN+rVV10 this band keeps an antipolar shift halfway, as the Pbcn structure does. A second band to the same state, begun by the tetragonal structure, has a barrier of 51.2 meV per formula unit. So this route's other values aren't for the lowest way to that state.", "polarisation_uC_per_cm2": {"r²SCAN+rVV10": 48.3, "r²SCAN": 46.5, "PBEsol": 49.0, "LDA": 51.1}, "steepest_slope_as_a_field_there_and_back_MV_per_cm": {"r²SCAN+rVV10": [17.1], "r²SCAN": [13.6, 10.9], "PBEsol": [16.6, 13.0]}, "reversed_state's_energy_meV_per_formula_unit": {"r²SCAN+rVV10": 19.7, "r²SCAN": 19.1, "PBEsol": 19.6, "LDA": 22.0}, "no_field": "In LDA the band takes another way, or is too irregular for one.", "antipolar_shift_near_halfway_A": {"r²SCAN+rVV10": 0.34, "r²SCAN": 0.38, "PBEsol": 0.34, "LDA": 0.01}, "r²SCAN+rVV10": {"anions'_mean_travel_against_the_cations_A": 0.522, "effective_charge_of_an_anion_over_that_travel_e": -1.96, "images": {"charge_switched_uC_per_cm2": [0.0, 10.3, 21.5, 31.5, 40.1, 48.0, 48.3, 49.0, 48.6, 60.4, 73.7, 86.3, 96.5], "energy_meV_per_formula_unit": [0.0, 13.1, 48.4, 81.2, 97.8, 100.7, 101.5, 100.7, 100.6, 95.5, 66.4, 32.5, 19.7], "largest_force_left_eV_per_A": 0.07}}, "top": {"r²SCAN+rVV10": {"a_b_c_A": [5.662, 4.944, 5.192], "volume_per_cation_site_A3": 36.34, "by_element": {"Ga": {"coordination": 4.6, "bond_A": 1.937, "bader_charge_e": 1.98}, "Hf": {"coordination": 5.8, "bond_A": 2.082, "bader_charge_e": 2.74}, "Zr": {"coordination": 5.6, "bond_A": 2.088, "bader_charge_e": 2.69}, "Sc": {"coordination": 5.9, "bond_A": 2.097, "bader_charge_e": 2.14}, "O": {"coordination": 2.9, "bond_A": 2.081, "bader_charge_e": -1.36}}, "mean_anion_shifts_from_fluorite_A": {"tetragonal_along_a": 0.56, "polar_along_c": 0.006, "antipolar_along_c": 0.369}}, "gap_eV": {"r²SCAN+rVV10": 3.97, "HSE06": 5.12}}}, "across the cation planes": {"motion": "The threefold oxygens go on through a plane of cations, by the Pbcm structure. That moves charge the opposite way to the other two routes.", "barrier_meV_per_formula_unit": {"r²SCAN+rVV10": 135.4, "r²SCAN": 147.6, "PBEsol": 136.9, "LDA": 133.1, "HSE06": 165.3}, "polarisation_uC_per_cm2": {"r²SCAN+rVV10": 68.2, "r²SCAN": 69.4, "PBEsol": 67.8, "LDA": 67.9}, "steepest_slope_as_a_field_there_and_back_MV_per_cm": {"r²SCAN+rVV10": [15.1, 15.3], "r²SCAN": [15.8, 15.9], "PBEsol": [15.6, 15.7], "LDA": [16.3, 16.5]}, "reversed_state's_energy_meV_per_formula_unit": {"r²SCAN+rVV10": -0.1, "r²SCAN": 0.1, "PBEsol": 0.2, "LDA": 0.0}, "r²SCAN+rVV10": {"anions'_mean_travel_against_the_cations_A": 0.716, "effective_charge_of_an_anion_over_that_travel_e": -2.02, "images": {"charge_switched_uC_per_cm2": [0.0, 7.6, 18.5, 32.4, 49.0, 67.5, 86.9, 104.1, 118.0, 128.8, 136.5], "energy_meV_per_formula_unit": [0.0, 9.1, 40.0, 82.1, 120.1, 135.3, 119.6, 82.2, 40.3, 9.1, -0.1], "largest_force_left_eV_per_A": 0.04}}, "top": {"r²SCAN+rVV10": {"a_b_c_A": [5.262, 4.97, 4.99], "volume_per_cation_site_A3": 32.62, "by_element": {"Ga": {"coordination": 4.8, "bond_A": 1.937, "bader_charge_e": 1.97}, "Hf": {"coordination": 6.2, "bond_A": 2.114, "bader_charge_e": 2.72}, "Zr": {"coordination": 6.2, "bond_A": 2.131, "bader_charge_e": 2.67}, "Sc": {"coordination": 5.8, "bond_A": 2.124, "bader_charge_e": 2.12}, "O": {"coordination": 3.1, "bond_A": 2.103, "bader_charge_e": -1.35}}, "mean_anion_shifts_from_fluorite_A": {"tetragonal_along_a": 0.368, "polar_along_c": 0.61, "antipolar_along_c": 0.61}}, "gap_eV": {"r²SCAN+rVV10": 3.82, "HSE06": 4.93}}}}, "easiest_uniform_route": {"r²SCAN+rVV10": "with the layers changing roles or by the tetragonal structure (within 2 meV)", "note": "r²SCAN+rVV10 counts the second band with the layers changing roles. The other methods have only the first bands."}, "lowest_free_path_found": {"search": "PET-MAD relaxed 14 paths, towards 3 reversed states. The one that was kept, by its r²SCAN+rVV10 top, began as the route by the tetragonal structure, taken as a moving front. It has 2 high summits in PET-MAD, of which r²SCAN+rVV10 refined 1. No path began from the second, lower band with the layers changing roles, which might have led to a lower one.", "barrier_meV_per_formula_unit": {"r²SCAN+rVV10": 44.8, "r²SCAN": 42.5, "PBEsol": 42.6, "LDA": 41.7, "HSE06": 41.6}, "r²SCAN+rVV10": {"barrier_eV_per_cell": 1.43, "barrier_over_the_lowest_uniform_one": 0.87, "rows_of_oxygen_at_the_top": {"under a fifth of the way": 0, "on their way": 7, "over four fifths of the way": 1}}, "top": {"r²SCAN+rVV10": {"a_b_c_A": [5.218, 5.063, 5.07], "volume_per_cation_site_A3": 33.49, "by_element": {"Ga": {"coordination": 4.1, "bond_A": 1.912, "bader_charge_e": 1.99}, "Hf": {"coordination": 6.4, "bond_A": 2.124, "bader_charge_e": 2.73}, "Zr": {"coordination": 6.3, "bond_A": 2.13, "bader_charge_e": 2.69}, "Sc": {"coordination": 6.0, "bond_A": 2.125, "bader_charge_e": 2.13}, "O": {"coordination": 3.2, "bond_A": 2.121, "bader_charge_e": -1.36}}, "mean_anion_shifts_from_fluorite_A": {"tetragonal_along_a": 0.305, "polar_along_c": -0.11, "antipolar_along_c": -0.096}}, "gap_eV": {"r²SCAN+rVV10": 4.21, "HSE06": 5.33}}}, "changes": {"from": "Hf0.5Zr0.5O2, stress-free", "the barrier to uniform reversal by the tetragonal structure, in meV per formula unit": {"r²SCAN+rVV10": -10.7, "r²SCAN": -9.3, "PBEsol": -9.9, "LDA": -6.7, "HSE06": -11.8, "methods_agree_on_the_sign": "yes"}, "the barrier to uniform reversal with the layers changing roles, in meV per formula unit": {"r²SCAN+rVV10": 3.1, "r²SCAN": 4.9, "PBEsol": 1.8, "HSE06": 8.2, "methods_agree_on_the_sign": "too close to tell among these, but there is no value in LDA"}, "the barrier to uniform reversal across the cation planes, in meV per formula unit": {"r²SCAN+rVV10": -12.8, "PBEsol": -15.5, "LDA": -15.2, "HSE06": -16.2, "methods_agree_on_the_sign": "yes"}, "the barrier on the lowest free path found, in meV per formula unit": {"methods_agree_on_the_sign": "yes", "note": "The two paths lead to different reversed states, by different routes, which the methods can rank differently."}, "the polarisation that reverses by the tetragonal structure, in μC/cm²": {"r²SCAN+rVV10": -5.7, "r²SCAN": -5.8, "PBEsol": -5.6, "LDA": -5.8, "methods_agree_on_the_sign": "yes"}, "the polarisation that reverses across the cation planes, in μC/cm²": {"r²SCAN+rVV10": 0.9, "r²SCAN": 0.9, "PBEsol": 0.8, "LDA": 1.2, "methods_agree_on_the_sign": "yes"}}, "r²SCAN+rVV10_structure_at_the_top_by_the_tetragonal_structure": {"cell_A": [[10.446, 0.0, 0.0], [0.0, 10.127, 0.0], [0.0, 0.0, 10.14]], "fractional_positions": {"Ga": "0.9955 0.9989 0.0218", "Hf": "0.9993 0.0014 0.5265; 0.0111 0.2411 0.7800; 0.9920 0.5010 0.5186; 0.0011 0.7510 0.2645; 0.2356 0.2585 0.5168; 0.2375 0.7429 0.5261; 0.5100 0.2472 0.2809; 0.5147 0.2439 0.7808; 0.4880 0.4995 0.0285; 0.4888 0.5030 0.5285; 0.5069 0.7439 0.2815; 0.7644 0.0050 0.7797; 0.7423 0.2368 0.0288; 0.7431 0.2415 0.5241; 0.7341 0.7415 0.0277", "Zr": "0.0049 0.2455 0.2661; 0.9954 0.5074 0.0220; 0.9873 0.7460 0.7668; 0.2594 0.0092 0.2834; 0.2660 0.0170 0.7634; 0.2455 0.2464 0.0319; 0.2549 0.5012 0.7724; 0.2491 0.7397 0.0400; 0.4879 0.0009 0.0289; 0.4958 0.0019 0.5266; 0.5029 0.7441 0.7786; 0.7627 0.9977 0.2746; 0.7582 0.4990 0.2743; 0.7559 0.4976 0.7738; 0.7385 0.7406 0.5260", "Sc": "0.2614 0.5063 0.2785", "O": "0.1539 0.1303 0.1643; 0.1033 0.1237 0.4063; 0.1485 0.1315 0.6521; 0.1084 0.0966 0.9044; 0.0844 0.3596 0.1158; 0.1554 0.3694 0.3754; 0.0837 0.3652 0.6281; 0.1657 0.3545 0.8737; 0.1421 0.6209 0.1588; 0.0970 0.6327 0.4083; 0.1377 0.6229 0.6558; 0.1022 0.6511 0.9067; 0.0862 0.8640 0.1084; 0.1601 0.8691 0.3847; 0.0985 0.8775 0.6560; 0.4001 0.1356 0.1511; 0.3566 0.1400 0.4045; 0.3985 0.1319 0.6552; 0.3616 0.1352 0.9002; 0.3358 0.3957 0.1242; 0.4138 0.3911 0.3780; 0.3331 0.3955 0.6224; 0.4186 0.3900 0.8718; 0.3943 0.6392 0.1472; 0.3557 0.6418 0.4004; 0.3893 0.6356 0.6490; 0.3496 0.6261 0.9013; 0.3330 0.8952 0.1326; 0.4183 0.8960 0.3736; 0.3383 0.8922 0.6227; 0.3823 0.8785 0.8845; 0.6470 0.1069 0.1472; 0.6068 0.1141 0.3980; 0.6506 0.1110 0.6480; 0.6085 0.1085 0.8982; 0.5855 0.3521 0.1233; 0.6649 0.3539 0.3740; 0.5827 0.3538 0.6240; 0.6689 0.3530 0.8770; 0.6406 0.6085 0.1467; 0.6034 0.6107 0.3984; 0.6384 0.6113 0.6479; 0.5988 0.6130 0.8979; 0.5795 0.8509 0.1221; 0.6632 0.8554 0.3757; 0.5849 0.8540 0.6263; 0.6595 0.8594 0.8756; 0.9022 0.1149 0.1348; 0.8558 0.1373 0.3905; 0.9003 0.1302 0.6432; 0.8538 0.1526 0.8842; 0.8403 0.3762 0.1291; 0.9127 0.3921 0.3740; 0.8321 0.3884 0.6215; 0.9239 0.4043 0.8655; 0.8923 0.6240 0.1454; 0.8512 0.6372 0.3913; 0.8884 0.6285 0.6418; 0.8471 0.6404 0.8928; 0.8353 0.8655 0.1411; 0.9173 0.8932 0.3801; 0.8430 0.8803 0.6335; 0.9205 0.9023 0.8801"}}, "notes_on_the_results": {"doubts": ["In LDA the band with the layers changing roles settled on another way than in r²SCAN+rVV10, so its top (48.6 meV per formula unit) isn't counted as this route's barrier.", "In r²SCAN+rVV10 the band with the layers changing roles turns sharply at its highest image, which thus wasn't climbing when the band ended. So that barrier is only that image's height, and may be no saddle's."]}, "run_times": ["tighter r²SCAN+rVV10 relaxations of the phases in our DFT code, 14 runs (95 atoms): 53 to 249 s each on 8 vCPUs (AMD EPYC, Intel Xeon).", "one route's r²SCAN+rVV10 relaxations and elastic bands in our DFT code, with starts and steps from PET-MAD, 4 runs (95 atoms): 756 to 1,583 s each on 8 vCPUs (AMD EPYC, Intel Xeon).", "a search for paths with PET-MAD, and its r²SCAN+rVV10 saddles in our DFT code, 2 runs (95 atoms): 938 to 2,805 s each on 16 vCPUs (AMD EPYC, Intel Xeon).", "r²SCAN+rVV10 single points in our DFT code, with a search for lower electronic states and Bader charges (95 atoms): 2,263 s on 8 vCPUs (Intel Xeon).", "the phases, bands and saddle relaxed again in r²SCAN, in our DFT code, with steps from PET-MAD (95 atoms): 1,604 s on 8 vCPUs (Intel Xeon).", "tighter r²SCAN relaxations of the phases in our DFT code (95 atoms): 396 s on 8 vCPUs (Intel Xeon).", "r²SCAN single points in our DFT code, with a search for lower electronic states (95 atoms): 2,356 s on 8 vCPUs (Intel Xeon).", "the phases, bands and saddle relaxed again in PBEsol, in our DFT code, with steps from PET-MAD (95 atoms): 1,115 s on 8 vCPUs (Intel Xeon).", "tighter PBEsol relaxations of the phases in our DFT code (95 atoms): 669 s on 8 vCPUs (Intel Xeon).", "PBEsol single points in our DFT code, with a search for lower electronic states (95 atoms): 216 s on 8 vCPUs (Intel Xeon).", "the phases, bands and saddle relaxed again in LDA, in our DFT code, with steps from PET-MAD (95 atoms): 1,840 s on 8 vCPUs (Intel Xeon).", "tighter LDA relaxations of the phases in our DFT code (95 atoms): 122 s on 8 vCPUs (Intel Xeon).", "LDA single points in our DFT code, with a search for lower electronic states (95 atoms): 138 s on 8 vCPUs (Intel Xeon).", "HSE06 single points in our DFT code, with a search for lower electronic states (95 atoms): 3,537 s on 16 vCPUs (Intel Xeon).", "r²SCAN+rVV10 single points in our DFT code, with a search for lower electronic states and Berry phases (95 atoms): 2,038 s on 8 vCPUs (AMD EPYC).", "r²SCAN single points in our DFT code, with a search for lower electronic states and Berry phases (95 atoms): 1,720 s on 8 vCPUs (Intel Xeon).", "PBEsol single points in our DFT code, with a search for lower electronic states and Berry phases (95 atoms): 605 s on 8 vCPUs (AMD EPYC).", "LDA single points in our DFT code, with a search for lower electronic states and Berry phases (95 atoms): 527 s on 8 vCPUs (AMD EPYC).", "r²SCAN+rVV10 single points in our DFT code, with a search for lower electronic states, 3 runs (95 atoms): 216 to 253 s each on 8 vCPUs (Intel Xeon).", "HSE06 single points in our DFT code, with a search for lower electronic states (95 atoms): 92 s on one H100."]}